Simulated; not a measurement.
{"formula": "NaGaH3BP2O10", "space_group": "C2/c", "property": "relaxed structure and formation energy", "method": {"name": "r²SCAN", "program": "dft", "known_error": "On oxides and halides in our tests, it missed measured formation enthalpies by 0.07 eV per atom and volumes by 1% on average. Its competing phases and elements may have used any of our builds. Put on one zero, their energies agreed within 0.13 meV per atom in nine of ten, but about one magnetic run in fifty ended in another state."}, "notes": ["The hull is built from a list of measured and predicted phases of these elements, in the same method. Most of those were relaxed by a learned potential and then loosely by DFT, which in a few left the potential's cell as it was.", "A label such as H1 counts that element's sites, in the structure's order.", "The gap in r²SCAN is typically 20 to 30% too narrow, by our tests."], "caution": "Some of these results are doubtful; see the notes after them.", "structure": {"cell": {"a": 10.395, "b": 8.114, "c": 9.074, "beta": 116.5}, "sites": [["Na", "4e", 0, 0.1351, 0.25], ["Ga", "4c", 0.25, 0.25, 0], ["H", "4d", 0.25, 0.25, 0.5], ["H", "8f", -0.0099, 0.3181, 0.9272], ["B", "4e", 0, 0.5298, 0.25], ["P", "8f", 0.2224, 0.0666, 0.6778], ["O", "8f", 0.0621, 0.3703, 0.9013], ["O", "8f", 0.1108, 0.4205, 0.2484], ["O", "8f", 0.1619, 0.1995, 0.5413], ["O", "8f", 0.1719, 0.1064, 0.11], ["O", "8f", 0.1743, 0.0983, 0.8105]], "relaxed_in": "r²SCAN", "before_relaxation": {"source": "a measured one from the Crystallography Open Database", "space_group": "C2/c", "cell": {"a": 10.408, "b": 8.094, "c": 9.099, "beta": 116.64}, "sites": [["Na", "4e", 0, 0.1343, 0.25], ["Ga", "4c", 0.25, 0.25, 0], ["H", "4d", 0.25, 0.25, 0.5], ["H", "8f", 0.015, 0.337, 0.909], ["B", "4e", 0, 0.5303, 0.25], ["P", "8f", 0.223, 0.0662, 0.6795], ["O", "8f", 0.0622, 0.3689, 0.9009], ["O", "8f", 0.1103, 0.4206, 0.2474], ["O", "8f", 0.1608, 0.199, 0.5441], ["O", "8f", 0.1732, 0.1066, 0.11], ["O", "8f", 0.1765, 0.0963, 0.8123]]}}, "values": {"formation_energy_eV_per_atom": -2.099, "energy_above_hull_meV_per_atom": 0, "cohesive_energy_eV_per_atom": 5.0, "band_gap_eV": 6.07, "gap_is_direct": true, "least_direct_gap_eV": 6.07, "density_g_per_cm3": 3.19, "volume_Å3_per_atom": 9.51, "magnetic_order": "none", "dimensions_of_bonding": 3, "is_polar": false, "nearest_neighbours_Å": {"H–O": 0.97, "B–O": 1.46, "P–O": 1.52, "Ga–O": 1.93, "Na–O": 2.47}, "neighbours": {"Na": "8 O at 2.47 to 2.62 Å", "Ga": "6 O (2 at 1.93, 2 at 1.97 and 2 at 2.00 Å) [GaO₆ octahedron]", "H1": "2 O at 1.21 Å (180° apart)", "H2": "1 O at 0.97 Å, facing 1 O at 1.98 Å (O–H···O 174°)", "B": "4 O (2 at 1.46 and 2 at 1.47 Å)", "P": "4 O at 1.52 to 1.56 Å", "O1": "1 H at 0.97 Å, 1 B at 1.47 Å and 1 Ga at 2.00 Å (B–O–Ga 128°)", "O2": "1 B at 1.46 Å, 1 P at 1.56 Å (B–O–P 133°) and 1 Na at 2.59 Å", "O3": "1 H at 1.21 Å, 1 P at 1.55 Å and 1 Na at 2.47 Å", "O4 and O5": "1 P at 1.52 to 1.53 Å, 1 Ga at 1.93 to 1.97 Å (P–O–Ga 128 to 131°) and 1 Na at 2.51 to 2.62 Å"}, "lowest_mixture_of_other_formulas": [{"formula": "NaGaP2O7", "space_group": "P2_1/c", "share_of_atoms": 0.611, "formation_energy_eV_per_atom": -2.383, "structure_is_from": "the Materials Project"}, {"formula": "H3BO3", "space_group": "P3_2", "share_of_atoms": 0.389, "formation_energy_eV_per_atom": -1.61, "structure_is_from": "the Materials Project"}], "energy_above_that_mixture_meV_per_atom": -16}, "measured": ["Measured at an unlisted temperature: a = 10.408 Å, b = 8.094 Å, c = 9.099 Å and β = 116.64° (Huang et al., Zeitschrift für Kristallographie - New Crystal Structures, 2001; COD 8100907). The relaxed volume is the same. In the measured cell, the relaxed fractional coordinates put every atom but H within 0.04 Å of its measured place, and every H within 0.40 Å. A measured place of H is often rough, above all where it was found with X-rays, which hardly see H and put it too near the atom that it is bonded to."], "notes_on_the_results": {"notes": ["DFT reaches this structure both by itself and after a learned potential has taken the relaxation's first steps. No distortion of lower symmetry was looked for, except any that an order of spins or orbitals brings, so the crystal may be unstable against one.", "Its formula gives only the ratio of its atoms. Judged by their distances, some form H4BP2O10 and H2BP2O10 groups.", "Through its 8 O, Na shares edges with 1 B and 2 P, and corners with 4 Ga and 4 P. Through its 6 O, Ga shares corners with 4 Na, 2 B and 4 P. Through its 4 O, B shares an edge with 1 Na, and corners with 2 Ga and 2 P. Through its 4 O, P shares an edge with 1 Na, and corners with 2 Na, 2 Ga and 1 B.", "The formation energy is relative to bcc Na, α-Ga, H₂ molecules, α-rhombohedral B, black P (measured enthalpies usually start from red P or else from white P, which lies higher) and O₂ molecules.", "Learned potentials relaxed some other structures of this formula and put them higher, and DFT didn't calculate them, so one may still be lower.", "The relaxed crystal is itself among the listed phases, one from the Materials Project, and the Materials Project or the COD lists a sample in its space group.", "No moments survive from a start with parallel spins.", "The band gap is direct, at Γ. The valence bands are as high at a point near k = (0.87, 0, −0.29), to within 0.01 eV. Here k is in the reciprocal axes of the conventional cell."]}, "run_times": {"relaxation_and_ground_state": ["The learned potential PET-MAD, first guess at the structure, which DFT may not use (36 atoms): 16 s on 4 vCPUs (AMD EPYC).", "r²SCAN single point, 3 runs (36 atoms): from 12 s to 13 s (both of those: 32 k-points, spin-polarised) on 16 vCPUs (AMD EPYC), summing to 37 s.", "r²SCAN relaxation, 2 runs (36 atoms): 10 s (18 k-points, 8 steps) and 17 s (32 k-points, 6 steps) on 16 vCPUs (AMD EPYC).", "r²SCAN single point with band energies, 3 runs (36 atoms, 32 k-points): from 8 s (bands at 15 k-points) to 15 s (bands at 88 k-points) on 16 vCPUs (AMD EPYC), summing to 32 s.", "Together these used 27 vCPU-minutes."]}}